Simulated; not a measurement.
{"formula": "Y2Mo3O12", "space_group": "Pbcn", "property": "surface energy and band edges", "of": {"face": "(1 0 0)", "termination": "O, with O at 0.99 Å and MoO at 1.31 Å beneath it as cut"}, "method": {"name": "r²SCAN on a slab, with HSE06 for the band edges that are marked so", "program": "dft", "known_error": "In our tests on ten faces, ionisation energies were on average 0.4 eV off in HSE06 and 0.8 in r²SCAN, and up to 1.1 and 1.7 too low (MgO), and seven faces' affinities 0.3 and 0.4 eV off on average, and up to 0.9 and 1.2; the surface energy is untested."}, "notes": ["The band edges are the crystal's own, and leave out the face's states in the gap.", "The cut breaks 3.9 Y–O (2.23 Å) bonds per nm², for the two new faces together.", "The slab is bare and stoichiometric. A learned potential (PET-OMat) chose its cut and starting positions, from which r²SCAN relaxed it, with its middle held. A reconstruction may have been missed.", "The remaining notes are on the crystal's structure and ground state.", "A real form can lie above another if it is made at high pressure or temperature. DFT can also misrank two forms, as r²SCAN puts rutile above anatase, and hcp Co above bcc.", "In a wide-gap oxide of Ti, V, Nb, Ta, Mo or W, the gap in r²SCAN is typically 0 to 15% below the measured edge of absorption, by our tests."], "caution": "Some of these results are doubtful; see the notes after them.", "structure": {"cell": {"a": 13.981, "b": 10.019, "c": 10.128}, "sites": [["Y", "8d", 0.118, 0.2492, 0.0327], ["Mo", "4c", 0, 0.974, 0.25], ["Mo", "8d", 0.1434, 0.3924, 0.3838], ["O", "8d", 0.0329, 0.3214, 0.4286], ["O", "8d", 0.0606, 0.1273, 0.865], ["O", "8d", 0.0835, 0.0762, 0.1675], ["O", "8d", 0.1395, 0.4338, 0.9111], ["O", "8d", 0.1645, 0.361, 0.215], ["O", "8d", 0.2353, 0.3212, 0.4802]], "relaxed_in": "r²SCAN", "starting_structure": "a calculated one from the Materials Project", "slab": {"atoms": 136, "thickness_A": 28.0, "surface_cell": {"a": 10.02, "b": 10.13, "gamma": 90.0}}}, "values": {"surface_energy_J_per_m2": 0.39, "ionisation_energy_eV": 8.4, "electron_affinity_eV": 3.99, "ionisation_energy_hse06_eV": 9.17, "electron_affinity_hse06_eV": 3.7, "gap_at_face_eV": 4.03, "filled_surface_states_above_valence_top_eV": 0.38, "tensile_surface_stress_averaged_over_directions_N_per_m": 0.5, "outer_atoms_move_out_from_slab_middle_A": {"O": -0.15}}, "ground_state": {"method": "r²SCAN", "program": "dft", "energy_above_hull_meV_per_atom": 8, "magnetic_order": "none"}, "notes_on_the_results": {"notes": ["The surface stress isn't converged with thickness: a thinner slab gives 0.2 N/m.", "The remaining notes are on the crystal's structure and ground state.", "The crystal lies 8 meV per atom above another structure of this formula, one built by analogy with a form of Sm₂Mo₃O₁₂, in space group C2/c."]}, "run_times": {"this_property": ["The learned potential PET-OMat, first guess at the structure, which DFT may not use (68 atoms): 16 s on 4 vCPUs (AMD EPYC).", "The learned potential PET-OMat, screening and relaxations of candidate slabs, 6 runs: from 10 s (at most 128 atoms) to 18 min (at most 200 atoms, 8 faces) on 16 vCPUs, summing to 40 min.", "r²SCAN relaxation in a fixed cell, 8 runs (4 k-points, cell with vacuum): from 43 s (68 atoms, 6 steps) to 9.2 min (204 atoms, 10 steps) on 16 vCPUs (AMD EPYC), summing to 44 min.", "r²SCAN single point, 15 runs: from 18 s (68 atoms, 2×2×2 k-mesh) to 3.3 min (204 atoms, 4 k-points, cell with vacuum) on 16 vCPUs (AMD EPYC), summing to 17 min.", "r²SCAN single point with band energies, 6 runs: from 15 s (68 atoms, 4 k-points, bands at 1 k-point) to 7.0 min (204 atoms, 4 k-points, bands at 14 k-points, cell with vacuum) on 16 vCPUs (AMD EPYC), summing to 23 min.", "HSE06 single point with band energies (68 atoms, 4 k-points, bands at 3 k-points): 71 s on 32 vCPUs (AMD EPYC).", "HSE06 single point (68 atoms, 4 k-points, cell with vacuum): 94 min on 16 vCPUs (AMD EPYC).", "HSE06 single point, 3 runs (136 atoms, cell with vacuum): from 77 min (1 k-point) to 2.0 h (2 k-points) on 32 vCPUs (Intel Xeon), summing to 5.0 h.", "Together these used 219 vCPU-hours.", "These runs were for 4 cuts of its faces together."]}}